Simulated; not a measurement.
{"formula": "MgCd3O4", "space_group": "P-43m", "property": "point defect", "of": {"defect": "interstitial H"}, "method": {"name": "HSE06 supercell at one k-point, with the atoms held where r²SCAN left them after a search in PBEsol, and corrected for its size", "program": "VASP 6.6.1, with our DFT code for the band gap and the permittivities, and pydefect 0.10.1 for the correction", "known_error": "Hydrogen's levels were 0.09 eV from measured ones on average in eight semiconductors."}, "notes": ["Charges from +1 to −1 were calculated, in a supercell of 64 atoms whose images lie 9.9 Å apart. There, at one mean-value k-point, away from Γ, VASP relaxed ten defect structures with PBEsol, and then, with r²SCAN, the best at each charge that the defect held. A relaxation stops, often at its first step in the second functional, once it is predicted to gain under 4 meV more in the first or 8 meV in the second, and that gain is counted. One that runs out of steps may have up to 50 meV left. The size correction (after Kumagai and Oba) uses a static permittivity of 9.4.", "Only its likeliest places were calculated, so a lower one may have been missed. Only the nearest neighbours are listed, so longer bonds may be left out.", "A shallow level's depth isn't the hybrid's own, since the model takes its mass and permittivity from the study in r²SCAN.", "The remaining notes are on the crystal's structure and ground state.", "The gap of an oxide of Zn, Cd, In or tetravalent Sn in r²SCAN is often half the real one."], "caution": "Some of these results are doubtful; see the notes after them.", "structure": {"cell": {"a": 4.938}, "sites": [["Mg", "1a", 0, 0, 0], ["Cd", "3c", 0, 0.5, 0.5], ["O", "4e", 0.2315, 0.2315, 0.2315]], "relaxed_in": "r²SCAN", "starting_structure": "a calculated one from the Alexandria database"}, "values": {"host_band_gap_eV": 1.83, "stable_charges": [1, 0], "transition_levels": [{"charges": "+1/0", "above_valence_band_eV": 1.8, "below_conduction_band_eV": 0.03, "kind": "shallow donor"}]}, "ground_state": {"method": "r²SCAN", "program": "our DFT code", "energy_above_hull_meV_per_atom": 110, "magnetic_order": "none"}, "notes_on_the_results": {"notes": ["VASP then ran HSE06 on two of the defect's structures and on the perfect cell, with the atoms held. Those are the states that were stable in r²SCAN or might become so, and the hybrid hasn't tested any other charge. The valence-band top is the perfect cell's highest level, moved by r²SCAN's step from its k-point to the true top, and the gap of 1.8 eV is HSE06's by our DFT code.", "As the Fermi level rises through the gap, the defect's charge goes from +1 to 0. (+1/0) is shallow: no deeper state of its electron was found, and a hydrogen-like model with a calculated band mass of 0.19 free-electron masses binds it by roughly 0.029 eV. No negative state was found to be stable in the gap.", "Counting from the valence-band top, the study from r²SCAN's energies, in the same gap, has (+1/0) shallow, about 0.029 eV from the conduction-band bottom by a hydrogen-like model.", "At a charge of +1, it has 1 O at 0.98 Å.", "In HSE06 some of the charge is in a band at a charge of 0, so that state is left out.", "These further numbers aren't settled. A state at a charge of 0 isn't counted, since some of the charge is in a band. If it is counted, then by HSE06's own states, at +1 and 0, (+1/0) lies 0.44 eV inside the conduction band. The energy of so spread an electron depends on the cell. At its one k-point, the perfect crystal's lowest empty level lies 0.82 eV above the conduction-band bottom, and the electron gains up to 0.14 eV by exchange with itself.", "The remaining notes are on the crystal's structure and ground state.", "Another structure of this formula, one built by analogy with a form of CaCd₃O₄, in space group Cmmm, lies 49 meV per atom below the crystal."]}, "run_times": {"this_property": ["Our DFT code, r²SCAN single point (8 atoms, 5×5×5 k-mesh): 4 s on 4 vCPUs (AMD EPYC 9R45).", "Our DFT code, HSE06 single point (8 atoms, 128 k-points): 15 s on 16 vCPUs (AMD EPYC).", "Our DFT code, HSE06 single point with band energies (8 atoms, 128 k-points, bands at 1 k-point): 24 s on 16 vCPUs (AMD EPYC).", "Our DFT code, r²SCAN single point with band energies (8 atoms, 256 k-points, bands at 4 k-points): 8 s on 4 vCPUs (AMD EPYC).", "Our DFT code, r²SCAN DFPT Γ-point phonons, permittivity and Born charges with their ground state (8 atoms, 256 k-points, further k-points of its own for the field's response): 47 s on 16 vCPUs (AMD EPYC).", "pydefect, finite-size charge corrections, 11 runs: 2 to 3 s each on 4 vCPUs, summing to 23 s.", "Its runs, timed or not, include those on the perfect crystal, and the semilocal search for the defect's structures."]}}